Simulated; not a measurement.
{"formula": "CsErZnSe3", "space_group": "Cmcm", "property": "point defect", "of": {"defect": "N on Se's site", "site": ["Se", "4c", 0, 0.946, 0.25]}, "method": {"name": "DD-RSH-CAM supercell at one k-point, with the atoms held where r²SCAN+rVV10 left them after a search in PBEsol, and corrected for its size", "program": "VASP 6.6.1, with our DFT code for the band gap and the permittivities, and pydefect 0.10.1 for the correction", "known_error": "Four deep acceptors' levels were 0.4 to 1.2 eV deeper than measured."}, "notes": ["Charges from +1 to −1 were calculated, in a supercell of 48 atoms whose images lie 10.0 Å apart. There, at one mean-value k-point, away from Γ, VASP relaxed eleven defect structures with PBEsol, and then, with r²SCAN+rVV10, the best at each charge that the defect held. A relaxation stops, often at its first step in the second functional, once it is predicted to gain under 4 meV more in the first or 8 meV in the second, and that gain is counted. One that runs out of steps may have up to 50 meV left. The size correction (after Kumagai and Oba) uses a static permittivity of 6.7 to 12.3 by axis. Of two sites it is on the one that is lowest at a charge of −1, by 0.17 eV in PBEsol. Its other charges were started only there, and on another site its levels may differ.", "Only the nearest neighbours are listed, so longer bonds may be left out.", "The remaining notes are on the crystal's structure and ground state.", "Er is calculated as trivalent, with its 4f electrons held in the core, so their moment and levels are left out. Its PAW file is pslibrary's, regenerated with an added f projector that was set by agreement with VASP.", "The gap in r²SCAN+rVV10 is usually too narrow, but the 4f levels that are left out, above all Pr's and Tb's, can really lie inside a wide gap, and make the real one narrower still."], "caution": "Some of these results are doubtful; see the notes after them.", "values": {"host_band_gap_eV": 3.64, "stable_charges": [1, 0, -1], "further_charges_may_be_stable": true, "transition_levels": [{"charges": "+1/0", "above_valence_band_eV": 0.15, "below_conduction_band_eV": 3.49}, {"charges": "0/-1", "above_valence_band_eV": 0.86, "below_conduction_band_eV": 2.78}]}, "structure": {"cell": {"a": 4.092, "b": 15.799, "c": 10.8}, "sites": [["Cs", "4c", 0, 0.2587, 0.25], ["Er", "4a", 0, 0, 0], ["Zn", "4c", 0, 0.5407, 0.25], ["Se", "4c", 0, 0.946, 0.25], ["Se", "8f", 0, 0.3817, 0.5564]], "relaxed_in": "r²SCAN+rVV10", "starting_structure": "a measured one from the Crystallography Open Database"}, "ground_state": {"method": "r²SCAN+rVV10", "program": "our DFT code", "energy_above_hull_meV_per_atom": 0, "magnetic_order_without_4f_moments": "none"}, "notes_on_the_results": {"notes": ["VASP then ran DD-RSH-CAM on three of the defect's structures and on the perfect cell, with the atoms held. Those are the states that were stable in r²SCAN or might become so, and the hybrid hasn't tested any other charge. The valence-band top is the perfect cell's highest level, moved by r²SCAN's step from its k-point to the true top, and the gap of 3.6 eV is DD-RSH-CAM's by our DFT code. The 4f electrons of Er are held in the core, so any band edge, level or trapping that they would bring is left out. DD-RSH-CAM's share of exact exchange falls from 100% at short range to 20% at long range, which is the inverse of the crystal's electronic permittivity, and is half way between at 0.4 Å.", "As the Fermi level rises through the gap, the defect's charge goes from +1 to 0, then −1. (+1/0) lies 0.15 eV above the valence-band top and 3.49 eV below the conduction-band bottom. (0/−1) lies 0.86 eV above the valence-band top and 2.78 eV below the conduction-band bottom.", "Counting from the valence-band top, the study from r²SCAN+rVV10's energies, in HSE06's gap of 3.0 eV, has (0/−1) at 0.43 eV. That puts (0/−1) 2.62 eV below HSE06's conduction-band bottom. That study's energy at a charge of 0 isn't plain r²SCAN's, whose self-interaction tends to spread a carrier. The trapped hole's energy is taken from its orbital, as calculated in the same structure without that carrier.", "At a charge of −1, it has 2 Zn at 2.07 Å and 2 Er at 2.24 Å, where Se had 2 Zn at 2.54 Å and 2 Er at 2.83 Å, and lies 0.6 Å off the site. At a charge of 0, with one unpaired electron and 76% of the atoms' spin on one N, it has 2 Zn at 2.08 Å and 2 Er at 2.39 Å, where Se had 2 Zn at 2.54 Å and 2 Er at 2.83 Å, and lies 0.7 Å off the site. At a charge of +1, it has 2 Zn at 1.94 to 2.02 Å, 1 Se at 2.03 Å and 1 Er at 2.22 Å, where Se had 2 Zn at 2.54 Å and 2 Er at 2.83 Å (of which 1 Er is now 3.73 Å away), and lies 1.6 Å off the site, and one Zn atom has moved 1.0 Å off its site.", "With self-interaction taken out, the study in r²SCAN traps a hole 0.43 eV from the valence-band top, at a charge of 0. Methods can differ by half an eV or more on such a carrier, even on one structure.", "No starting structure put a second hole into the first one's distortion, so a state with two may lie lower than any here, which would deepen its level or add one."]}, "run_times": {"this_property": ["Our DFT code, r²SCAN DFPT permittivity and Born charges with their ground state (12 atoms, 81 k-points, 768-point k-mesh for the field's response in a reduced basis): 7.6 min on 16 vCPUs (Intel Xeon).", "Our DFT code, RPA@r²SCAN dielectric matrix at one q-point with its ground state (12 atoms, 3 k-points, 1,456 empty bands, 150 eV screening cutoff): 38 s on 16 vCPUs (AMD EPYC).", "Our DFT code, DD-RSH-CAM single point (12 atoms, 48 k-points): 2.2 min on 16 vCPUs (AMD EPYC).", "Our DFT code, DD-RSH-CAM's screened stand-in single point with band energies (12 atoms, 48 k-points, bands at 1 k-point): 3.1 min on 16 vCPUs (Intel Xeon).", "Our DFT code, r²SCAN single point, 2 runs (12 atoms): 16 s (48 k-points) and 25 s (120 k-points) on 4 vCPUs (Intel Xeon).", "Our DFT code, r²SCAN single point with band energies (12 atoms, 48 k-points, bands at 49 k-points): 9 s on 16 vCPUs (AMD EPYC).", "Our DFT code, r²SCAN single point with band energies (12 atoms, 48 k-points, bands at 8 k-points): 17 s on 4 vCPUs (Intel Xeon).", "Our DFT code, HSE06 single point with band energies (12 atoms, 48 k-points, bands at 1 k-point): 5.4 min on 16 vCPUs (Intel Xeon).", "Our DFT code, r²SCAN single point with band energies (12 atoms, 81 k-points, bands at 4 k-points): 59 s on 4 vCPUs (Intel Xeon).", "Our DFT code, r²SCAN DFPT Γ-point phonons, permittivity and Born charges with their ground state (12 atoms, 81 k-points, 768-point k-mesh for the field's response in a reduced basis): 32 min on 16 vCPUs (Intel Xeon).", "pydefect, finite-size charge corrections, 21 runs: 1 to 4 s each on 4 vCPUs (AMD EPYC), summing to 57 s.", "Its runs, timed or not, include those on the perfect crystal, and the semilocal search for the defect's structures."]}}